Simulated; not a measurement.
{"formula": "Fe14NiIr", "space_group": "Cmmm", "property": "magnetic ground state among collinear orders", "method": {"name": "r²SCAN", "program": "dft", "known_error": "On metals of V to Ni other than oxides and halides in our tests, it told rightly whether a magnet has a net moment or is an antiferromagnet in 82 of 96, made strong magnets' net moments 14% too large on average, and gave moments to 13 of 22 that have no magnetic order. Its competing phases and elements may have used any of our builds. Put on one zero, their energies agreed within 0.13 meV per atom in nine of ten, but about one magnetic run in fifty ended in another state."}, "notes": ["The moments are spins alone, and a site's is that within a sphere whose radius is about 0.4 of its atom's shortest bond.", "A label such as Fe1 counts that element's sites, in the structure's order.", "The values with spin–orbit coupling rest on a further run, with no atom moved and the spins started along c. All the others leave it out.", "Moments that are too large can reverse the polarisation's sign, as they do in iron.", "r²SCAN puts the magnetic metals Cr, Fe and Co too low in energy beside many of their compounds, so one that has been made can seem unstable, most of all where that element is among its competing phases.", "In our tests r²SCAN made most magnetic metals' net moments too large, a few by over half. A weak moment can be several times too large, and even a large one may not be real.", "The magnetic orders were compared without spin–orbit coupling, which is strong on Ir, and can change which is lowest."], "caution": "Some of these results are doubtful; see the notes after them.", "structure": {"cell": {"a": 5.745, "b": 8.192, "c": 8.121}, "sites": [["Fe", "2a", 0, 0, 0], ["Fe", "2b", 0.5, 0, 0], ["Fe", "4e", 0.25, 0.25, 0], ["Fe", "4f", 0.25, 0.25, 0.5], ["Fe", "8n", 0, 0.2498, 0.2489], ["Fe", "8o", 0.2529, 0, 0.2451], ["Ni", "2c", 0.5, 0, 0.5], ["Ir", "2d", 0, 0, 0.5]], "relaxed_in": "r²SCAN", "starting_structure": "a calculated one from the Alexandria database"}, "values": {"magnetic_order": "ferromagnetic", "kind_of_order_is_decided_in_this_method": true, "net_moment_μB_per_formula_unit": 39.66, "magnetisation_T": 2.42, "site_moments_μB": {"Fe1": 2.77, "Fe2": 2.74, "Fe3": 2.84, "Fe4": 2.99, "Fe5": 2.77, "Fe6": 2.91, "Ni": 1.07, "Ir": 0.75}, "spin_polarisation_at_fermi_level_percent": -46, "with_spin_orbit": {"sizes_of_spin_moments_μB": {"Fe": {"from": 2.78, "to": 3.0}, "Ni": 1.08, "Ir": 0.75}, "net_spin_moment_μB_per_formula_unit": 40.1}, "without_it_on_the_same_k_points": {"sizes_of_spin_moments_μB": {"Fe": {"from": 2.79, "to": 3.01}, "Ni": 1.09, "Ir": 0.78}, "net_spin_moment_μB_per_formula_unit": 40.17}, "list_of_orders": [{"order": "parallel spins", "energy_meV_per_magnetic_atom": 0}, {"order": "spins opposed in none of the Fe2–Fe6 pairs at 2.44 Å, none of the Fe1–Fe6 pairs at 2.46 Å, none of the Fe3–Fe5 pairs at 2.48 Å and half of the Fe4–Fe5 pairs at 2.49 Å", "energy_meV_per_magnetic_atom": 79}, {"order": "spins opposed in none of the Fe2–Fe6 pairs at 2.44 Å, all of the Fe1–Fe6 pairs at 2.46 Å, none of the Fe3–Fe5 pairs at 2.48 Å and none of the Fe4–Fe5 pairs at 2.49 Å", "energy_meV_per_magnetic_atom": 106}, {"order": "spins opposed in all of the Fe2–Fe6 pairs at 2.44 Å, all of the Fe1–Fe6 pairs at 2.46 Å, none of the Fe3–Fe5 pairs at 2.48 Å and none of the Fe4–Fe5 pairs at 2.49 Å", "energy_meV_per_magnetic_atom": 201}]}, "ground_state": {"method": "r²SCAN", "program": "dft", "energy_above_hull_meV_per_atom": 8}, "notes_on_the_results": {"notes": ["By their coarse meshes of k-points, the list's energies can be several meV off.", "The polarisation is averaged over about 0.1 eV, and is negative since it favours the minority spin.", "This is the lowest state found from 35 collinear starts. The list's distances and energies, per Fe or Ni atom, are from rougher runs with fewer k-points, on the structure relaxed from parallel spins. With the two compared states relaxed and with the full k-points, the best other state lies 76 meV per Fe or Ni atom higher. The list leaves out further states, from +136 up."]}}